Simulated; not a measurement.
{"formula": "RbCu2VS4", "space_group": "Ama2", "property": "band gap", "method": {"name": "HSE06, without phonons or spin–orbit coupling, but for the values that name the coupling", "program": "dft", "known_error": "In our tests on nine compounds of Cu with an early transition metal, HSE06 was usually too wide, by 0.3 eV on average, and in two such oxides of Ag it was within 0.25."}, "notes": ["Coordinates of k are in the reciprocal axes of the conventional cell."], "values": {"band_gap_eV": 2.15, "gap_type": "indirect", "valence_top_at": "zone-boundary point k = (0, 0.5, 0.5)", "conduction_bottom_at": "Γ", "least_direct_gap_eV": 2.22, "least_direct_gap_at": "zone-boundary point k = (0, 0.5, 0.5)", "band_gap_with_spin_orbit_eV": 2.14}, "measured": ["Measured: band gap 1.45 eV (optical measurement)."], "structure": {"cell": {"a": 7.404, "b": 18.397, "c": 5.391}, "sites": [["Rb", "4b", 0.25, 0.1826, 0], ["Cu", "4a", 0, 0, 0.2629], ["Cu", "4b", 0.25, 0.396, 0.2464], ["V", "4b", 0.25, 0.3934, 0.7468], ["S", "4b", 0.25, 0.2991, 0.5096], ["S", "4b", 0.25, 0.4927, 0.5137], ["S", "8c", 0.0095, 0.3942, 0.9814]], "relaxed_in": "r²SCAN", "starting_structure": "a measured one from the Crystallography Open Database"}, "ground_state": {"method": "r²SCAN", "program": "dft", "energy_above_hull_meV_per_atom": 0, "band_gap_eV": 1.28, "magnetic_order": "none"}, "notes_on_the_results": {"notes": ["The gap with spin–orbit coupling is HSE06's, less the 0.01 eV that the coupling takes from the gap in r²SCAN on this structure."]}, "run_times": {"this_property": ["HSE06 single point with band energies (16 atoms, 48 k-points, bands at 1 k-point): 52 s on 16 vCPUs (Intel Xeon).", "r²SCAN+SOC single point with band energies (16 atoms, 36 k-points, with a search for the band edges over many further k-points): 86 s on 16 vCPUs (AMD EPYC).", "Together these used 37 vCPU-minutes.", "Of these, the runs added for a study of the band edges with spin–orbit coupling (methods run: r²SCAN+SOC) used 23 vCPU-minutes.", "A calculation may also rest on runs that weren't added for it."]}}